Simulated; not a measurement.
{"formula": "ScVB3", "space_group": "Cmcm", "property": "optical response and colour of a metal", "method": {"name": "r²SCAN", "program": "dft", "known_error": "In our tests on 21 metals, its reflectance near 633 nm missed the measured one by 4 percentage points in the median, but by 19 to 28 in copper, TiN and AuAl₂, and in an earlier test by 38 in VN."}, "notes": ["The spectrum is that of independent particles, without local fields or spin–orbit coupling. The free electrons' damping isn't calculated, but taken as 0.1 eV. The transitions between bands are smeared by 0.1 eV, and their lifetimes, which would smooth peaks and dips, are left out.", "A reflectance is a flat surface's at normal incidence, and the colour is that of its mirror reflection in daylight. They and ε are means over polarisations. The film is free-standing and has that mean ε, and the sunlight is AM1.5G. The sphere is far smaller than the wavelength, and a value for a range is a mean over photon energy. The dip is the lowest clear local minimum from 390 to 750 nm, and its place is only rough.", "The lowest plasmon is taken as the first energy at which ε₁ rises through zero with an ε₂ under 2, or under 5 if that zero is sharp. The strongest peak of energy loss can lie far higher. Over 8 eV ε₁ often grazes zero, so the plasmon can be many eV wide, and another zero could have counted. Its energy hasn't been tested against measurement."], "structure": {"cell": {"a": 3.307, "b": 18.938, "c": 3.053}, "sites": [["Sc", "4c", 0, 0.0736, 0.25], ["V", "4c", 0, 0.7933, 0.25], ["B", "4c", 0, 0.3784, 0.25], ["B", "4c", 0, 0.4766, 0.25], ["B", "4c", 0, 0.6722, 0.25]], "relaxed_in": "r²SCAN", "starting_structure": "a calculated one from the Alexandria database"}, "values": {"unscreened_plasma_energy_of_free_electrons_eV": 4.08, "least_unscreened_plasma_energy_over_polarisations_eV": 3.13, "polarisation_of_plasmon_and_onset": "along c", "lowest_plasmon_eV": 21.4, "interband_onset_eV": null, "reflectance_percent": {"450 nm": 50, "550 nm": 47, "633 nm": 49, "650 nm": 48}, "permittivity_at_633_nm": {"ε1": 5.5, "ε2": 19}, "dip_in_reflectance": {"wavelength_nm": 480, "reflectance_percent": 46}, "interband_ε2": {"0.5 eV": 40, "0.75 eV": 21, "1 eV": 18, "1.25 eV": 18, "1.5 eV": 18, "2 eV": 19, "3 eV": 16, "5 eV": 7.9}, "colour_CIELAB": {"L*": 75, "a*": 2, "b*": -1, "C*": 2}, "sunlight_absorbed_by_an_opaque_piece_percent": 48, "daylight_through_a_10_nm_film_percent": 26, "width_of_hyperbolic_range_eV": 0.0, "absorption_of_a_small_sphere_in_water_um2_per_um3": {"400 to 700 nm": 13, "700 to 1350 nm": 6.5}, "mean_interband_ε2_from_800_to_2500_nm": 21}, "ground_state": {"method": "r²SCAN", "program": "dft", "energy_above_hull_meV_per_atom": 102, "magnetic_order": "none"}, "notes_on_the_results": {"notes": ["The free electrons' plasma energy is 4.08 eV (3.4 along a, 3.1 along b and 5.3 along c). The plasmon is given for light polarised along c, where the crystal conducts best. That polarisation's ε₁ first rises through zero at 1.47 eV, but with an ε₂ of 13 that is too damped to count as a plasmon. The lowest zero that is sharp, or has little loss, is the plasmon at 21.40 eV.", "For light polarised along c, the ε₂ of the transitions between bands is already over 1 at 0.3 eV, the lowest energy that is looked at, so no onset is given. A clear window, in which it stays under 1 just above the plasmon, is looked for only where the plasmon lies under 5 eV.", "At 633 nm, by axis, ε is 7.8 + 16i along a, 3.8 + 25i along b and 5.0 + 16i along c. Depending on the polarisation, it reflects 45% along a, 55% along b and 46% along c, a contrast of 10 points.", "The absorption of a small sphere of it in water has no strong, clear peak between 0.5 and 5 eV, but rises to 57 μm² per μm³ by 5 eV. The sphere's plasmon needs ε₁ near −3.5 and a small ε₂.", "From 5.44 eV to 7.57 eV, ε₁ is negative for one polarisation and positive for another, and that is the widest of several such stretches. But to count as hyperbolic it has to be larger in size than ε₂ in both, and no such range is 0.05 eV wide. Within that stretch it comes nearest at 6.96 eV, where ε is −1.6 + 7.0i along a, 1.6 + 5.3i along b and 0.29 + 6.5i along c."]}, "run_times": {"this_property": ["r²SCAN single point with independent-particle optics (10 atoms, 630 k-points, 315-point k-mesh for the optics, 88 bands, k·p interpolation between the k-points): 60 s on 4 vCPUs (AMD EPYC)."]}}